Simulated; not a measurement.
{"formula": "ScIr2Ga2", "space_group": "P4/mbm", "property": "electric field gradients and quadrupole couplings", "method": {"name": "r²SCAN", "program": "dft", "known_error": "These runs use the DFT code's usual PAW data, as the ground state did."}, "notes": ["The gradients are for atoms at rest. Vzz is the tensor's principal value of largest size. A coupling is the size of eQVzz/h, for the isotope's tabulated quadrupole moment Q (Stone, IAEA, INDC(NDS)-0833, 2021).", "Spin–orbit coupling is left out, which can move the gradients at and beside Ir. In our tests it moved some heavy elements' by next to nothing, and Bi's in Bi₂Se₃ by over half.", "The gradients are those of the magnetic state, whose order, uneven filling of the orbitals or slight distortion can give a site a gradient or an asymmetry that the structure's symmetry forbids. Where it makes a site's atoms differ, the largest is given. An NQR line leaves out the hyperfine field of that order, which would split it."], "caution": "Some of these results are doubtful; see the notes after them.", "values": {"sites": {"Sc": {"Vzz_1e21_V_per_m2": 2.39, "asymmetry": 0.0, "isotope": "45Sc", "quadrupole_coupling_size_MHz": 12.7, "highest_NQR_line_MHz": 2.73}, "Ir": {"Vzz_1e21_V_per_m2": -18.4, "asymmetry": 0.24, "Vzz_axis": "along c", "isotope": "191Ir", "quadrupole_coupling_size_MHz": 363, "highest_NQR_line_MHz": 183}, "Ga": {"Vzz_1e21_V_per_m2": -3.69, "asymmetry": 0.93, "isotope": "69Ga", "quadrupole_coupling_size_MHz": 15.3, "highest_NQR_line_MHz": 8.66}}}, "structure": {"cell": {"a": 7.342, "c": 2.857}, "sites": [["Sc", "2a", 0, 0, 0], ["Ir", "4h", 0.1736, 0.6736, 0.5], ["Ga", "4g", 0.375, 0.875, 0]], "relaxed_in": "r²SCAN", "starting_structure": "a calculated one from the Alexandria database"}, "ground_state": {"method": "r²SCAN", "program": "dft", "energy_above_hull_meV_per_atom": 106, "magnetic_order": "ferromagnetic", "kind_of_order_is_decided_in_this_method": false}, "notes_on_the_results": {"notes": ["By Löwdin's projections in the DFT code, Ir's d orbitals hold 8.15 electrons, and dxy + dx²−y² − (dxz + dyz)/2 − dz² is +0.18, with z along the axis of Vzz. These counts move charge from anions to cations, so they compare only between sites with like neighbours, and to about 0.03 electron. A positive imbalance makes Vzz more positive, but uneven p orbitals, which aren't counted, often outweigh it.", "The gradient at Ir is less sure than the known error says.", "At Sc and Ga, a coarser mesh of k-points may change the gradient by up to a quarter, or by 0.04 × 10²¹ V/m² where it is small.", "Where the asymmetry is near 1, Vzz's sign and axis say little.", "The remaining notes are on the crystal's structure and ground state.", "The magnetic order is undecided, since the lowest states are too close to rank with confidence. DFT often gives a metal weak moments that the real one lacks, so this one's may not be real."]}, "run_times": {"this_property": ["r²SCAN single point with electric field gradients (10 atoms, 2,592 k-points, spin-polarised): 46 s on 16 vCPUs (Intel Xeon).", "r²SCAN single point with electric field gradients on a coarser k-mesh as a check (10 atoms, 1,152 k-points, spin-polarised): 3.1 min on 4 vCPUs (Intel Xeon).", "r²SCAN single point (10 atoms, 576 k-points, spin-polarised): 1.8 min on 4 vCPUs (Intel Xeon).", "Together these used 32 vCPU-minutes."]}}